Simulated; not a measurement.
{"formula": "Na2CuMnF8", "space_group": "C2/m", "property": "effective masses", "method": {"name": "r²SCAN+U without spin–orbit coupling or phonons, as the bare bands' conductivity masses, averaged over each edge's carriers at 300 K", "program": "The DFT code and BoltzTraP2 26.3.1"}, "notes": ["A carrier's mass is the harmonic mean over directions.", "The distance to the next band is the least at one k-point, among the states within 0.1 eV of the edge.", "The masses are averaged over magnetic domains.", "The moments are held in their order, which a real crystal may have lost at 300 K. Another order, even of nearly the same energy, can halve or double a heavy mass.", "Values are capped at 50 mₑ. A heavier mass is only rough, and the interpolation's noise can make it far too light.", "These masses can depend strongly on the U, and with the same U two codes differed by a quarter in one of our tests. Real carriers in such a crystal may hop as small polarons, which are left out.", "The remaining notes are on the crystal's structure and ground state.", "r²SCAN+U can choose the wrong magnetic order, or give one to a crystal that really has none."], "caution": "Some of these results are doubtful; see the notes after them.", "structure": {"cell": {"a": 7.074, "b": 6.679, "c": 6.427, "beta": 90.79}, "sites": [["Na", "4i", 0.4953, 0, 0.2471], ["Cu", "2a", 0, 0, 0], ["Mn", "2c", 0, 0, 0.5], ["F", "4g", 0, 0.2709, 0], ["F", "4h", 0, 0.2692, 0.5], ["F", "4i", 0.1678, 0, 0.2855], ["F", "4i", 0.1801, 0, 0.7043]], "relaxed_in": "r²SCAN+U (U = 1.7 eV on Mn)", "starting_structure": "a calculated one from the Alexandria database"}, "values": {"electron_mass_mₑ": 11, "electron_masses_by_direction_mₑ": {"at 9° from c": 5.2, "along b": 26, "at 9° from the normal to the bc plane": 26}, "electron_density_of_states_mass_mₑ": 8.6, "effective_density_of_conduction_states_at_300_K_per_cm3": 6.3e+20, "distance_to_the_next_conduction_band_of_its_spin_eV": 0.1, "hole_mass_mₑ": 32, "hole_masses_by_direction_mₑ": {"along c": 11, "along a": "over 50", "along b": "over 50"}, "hole_density_of_states_mass_mₑ": 22, "effective_density_of_valence_states_at_300_K_per_cm3": 2.5e+21, "distance_to_the_next_valence_band_of_its_spin_eV": 0.38}, "ground_state": {"method": "r²SCAN+U", "program": "dft", "energy_above_hull_meV_per_atom": 35, "magnetic_order": "antiferromagnetic", "kind_of_order_is_decided_in_this_method": false}, "notes_on_the_results": {"notes": ["Holes: 10.7 mₑ along c, 7700 along a and 8700 along b, with a harmonic mean of 31.9. Their density-of-states mass, with all bands and valleys, is 21.6 mₑ. At the edge's own wavevector, the next band of its spin lies 0.47 eV lower. Among the states within 0.1 eV of the edge, that vertical distance falls to about 0.38 eV.", "HSE06 puts a band edge in another valley, so the masses may differ from these.", "The gap of these bands, 1.82 eV, is well under HSE06's, 4.30, but HSE06 can overstate the gaps of such compounds, so either may be the nearer.", "The magnetic cell is twice as large as the crystal's primitive cell. That folds the bands, so the next band can be the same one, brought from another wavevector.", "The remaining notes are on the crystal's structure and ground state.", "The crystal's relaxation began in space group P-1 with 12 atoms in the primitive cell, and ended within 0.03 Å of the higher symmetry of space group C2/m.", "The magnetic order is undecided, since the lowest states are too close to rank with confidence.", "The gap depends on the order: in r²SCAN+U and on the same k-points, another state, with a net moment of 2.0 μB per formula unit, has a gap that is 0.12 eV narrower.", "The crystal has moments on Cu, which has no U, and in our tests on such compounds the gap in r²SCAN+U was typically a third of HSE06's."], "on_the_method": {"known_error": "We have no test on magnets or on bands as narrow as its electrons' and holes', whose masses depend strongly on the functional and the U, and whose real carriers often hop as small polarons."}}, "run_times": {"this_property": ["r²SCAN+U single point with band energies, 4 runs (24 atoms, 128 k-points, spin-polarised): from 30 s (bands at 269 k-points) to 94 s (bands at 320 k-points) on 16 vCPUs, summing to 4.6 min.", "BoltzTraP2, band interpolation and Boltzmann transport (24 atoms, 10 bands, 320 irreducible k-points): 5 s on 4 vCPUs (AMD EPYC).", "Together these used 74 vCPU-minutes."]}}